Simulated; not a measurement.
{"formula": "Y2S3", "space_group": "Pnma", "property": "infrared spectrum", "method": {"name": "r²SCAN, from the harmonic vibrations at Γ and the Born charges", "program": "dft", "known_error": "In our tests of r²SCAN on 200 measured infrared and Raman lines of 41 crystals, half of the frequencies were within 1.6% and nine in ten within 7%, soft ones worst, but no intensity was compared with a measurement."}, "notes": ["By symmetry, the optical modes are 10Ag + 5B1g + 10B2g + 5B3g, seen in Raman spectra alone; 9B1u + 4B2u + 9B3u, seen in infrared spectra alone; and 5Au, seen in neither.", "Only a few kinds of bond are examined in naming a mode's motion, so it may also stretch others.", "The lines are at their harmonic, transverse frequencies. Stability away from Γ wasn't calculated. Intensities are areas, averaged over directions and for a mole of the formula as it's written. A relative one has the largest as 100, and is null where symmetry forbids the line. Brackets give the direction of the field that is absorbed. Only the main shares of the kinetic energy are given.", "The remaining notes are on the crystal's structure and ground state.", "A real form can lie above another if it is made at high pressure or temperature. DFT can also misrank two forms, as r²SCAN puts rutile above anatase, and hcp Co above bcc."], "caution": "Some of these results are doubtful; see the notes after them.", "structure": {"cell": {"a": 10.638, "b": 3.872, "c": 10.512}, "sites": [["Y", "4c", 0.0099, 0.25, 0.1869], ["Y", "4c", 0.1916, 0.25, 0.5046], ["S", "4c", 0.1188, 0.25, 0.9445], ["S", "4c", 0.273, 0.25, 0.1949], ["S", "4c", 0.4535, 0.25, 0.8729]], "relaxed_in": "r²SCAN", "starting_structure": "a calculated one from the Materials Project"}, "values": {"infrared_active_lines": 22, "strongest_line_cm-1": 216, "its_intensity_km_per_mol": 703, "total_intensity_km_per_mol": 2844, "highest_polar_longitudinal_frequency_cm-1": 342, "lines": [{"frequency_cm-1": 61, "symmetry": "B2g", "relative_intensity": null, "raman_active": true, "kinetic_energy": "Y 80%, S 20%"}, {"frequency_cm-1": 78, "symmetry": "Au", "relative_intensity": null, "raman_active": false, "kinetic_energy": "Y 71%, S 29%"}, {"frequency_cm-1": 79, "symmetry": "B3u (∥ a)", "relative_intensity": 1, "raman_active": false, "kinetic_energy": "Y 72%, S 28%"}, {"frequency_cm-1": 95, "symmetry": "B1g", "relative_intensity": null, "raman_active": true, "kinetic_energy": "Y 83%, S 17%"}, {"frequency_cm-1": 96, "symmetry": "Au", "relative_intensity": null, "raman_active": false, "kinetic_energy": "Y 85%"}, {"frequency_cm-1": 97, "symmetry": "Ag", "relative_intensity": null, "raman_active": true, "kinetic_energy": "Y 86%"}, {"frequency_cm-1": 98, "symmetry": "B3g", "relative_intensity": null, "raman_active": true, "kinetic_energy": "Y 82%, S 18%"}, {"frequency_cm-1": 101, "symmetry": "B1u (∥ c)", "relative_intensity": 0, "raman_active": false, "kinetic_energy": "Y 79%, S 21%"}, {"frequency_cm-1": 103, "symmetry": "Ag", "relative_intensity": null, "raman_active": true, "kinetic_energy": "Y 84%, S 16%"}, {"frequency_cm-1": 106, "symmetry": "B1g", "relative_intensity": null, "raman_active": true, "kinetic_energy": "Y 83%, S 17%"}, {"frequency_cm-1": 106, "symmetry": "B3g", "relative_intensity": null, "raman_active": true, "kinetic_energy": "Y 89%"}, {"frequency_cm-1": 118, "symmetry": "B2u (∥ b)", "relative_intensity": 0, "raman_active": false, "kinetic_energy": "Y 92%"}, {"frequency_cm-1": 120, "symmetry": "Ag", "relative_intensity": null, "raman_active": true, "kinetic_energy": "Y 87%"}, {"frequency_cm-1": 135, "symmetry": "B3u (∥ a)", "relative_intensity": 0, "raman_active": false, "kinetic_energy": "Y 79%, S 21%"}, {"frequency_cm-1": 151, "symmetry": "B3u (∥ a)", "relative_intensity": 1, "raman_active": false, "kinetic_energy": "Y 52%, S 48%"}, {"frequency_cm-1": 154, "symmetry": "B2g", "relative_intensity": null, "raman_active": true, "kinetic_energy": "Y 88%"}, {"frequency_cm-1": 155, "symmetry": "B1u (∥ c)", "relative_intensity": 15, "raman_active": false, "kinetic_energy": "Y 74%, S 26%"}, {"frequency_cm-1": 161, "symmetry": "B2g", "relative_intensity": null, "raman_active": true, "kinetic_energy": "Y 85%, S 15%"}, {"frequency_cm-1": 168, "symmetry": "B1u (∥ c)", "relative_intensity": 3, "raman_active": false, "kinetic_energy": "Y 82%, S 18%"}, {"frequency_cm-1": 172, "symmetry": "Au", "relative_intensity": null, "raman_active": false, "kinetic_energy": "S 85%"}, {"frequency_cm-1": 176, "symmetry": "B2g", "relative_intensity": null, "raman_active": true, "kinetic_energy": "Y 78%, S 22%"}, {"frequency_cm-1": 178, "symmetry": "B1g", "relative_intensity": null, "raman_active": true, "kinetic_energy": "S 80%, Y 20%"}, {"frequency_cm-1": 178, "symmetry": "Ag", "relative_intensity": null, "raman_active": true, "kinetic_energy": "S 79%, Y 21%"}, {"frequency_cm-1": 186, "symmetry": "B2u (∥ b)", "relative_intensity": 43, "raman_active": false, "kinetic_energy": "S 80%, Y 20%"}, {"frequency_cm-1": 188, "symmetry": "B3g", "relative_intensity": null, "raman_active": true, "kinetic_energy": "S 86%"}, {"frequency_cm-1": 191, "symmetry": "B3u (∥ a)", "relative_intensity": 5, "raman_active": false, "kinetic_energy": "S 55%, Y 45%"}, {"frequency_cm-1": 193, "symmetry": "B1u (∥ c)", "relative_intensity": 44, "raman_active": false, "kinetic_energy": "S 80%, Y 20%"}, {"frequency_cm-1": 197, "symmetry": "Ag", "relative_intensity": null, "raman_active": true, "kinetic_energy": "S 77%, Y 23%"}, {"frequency_cm-1": 210, "symmetry": "B1u (∥ c)", "relative_intensity": 42, "raman_active": false, "kinetic_energy": "S 71%, Y 29%", "motion": "stretches Y–S"}, {"frequency_cm-1": 216, "symmetry": "B3u (∥ a)", "relative_intensity": 100, "raman_active": false, "kinetic_energy": "S 68%, Y 32%", "motion": "stretches Y–S"}, {"frequency_cm-1": 220, "symmetry": "Ag", "relative_intensity": null, "raman_active": true, "kinetic_energy": "Y 70%, S 30%"}, {"frequency_cm-1": 223, "symmetry": "B2u (∥ b)", "relative_intensity": 5, "raman_active": false, "kinetic_energy": "S 98%", "motion": "stretches Y–S"}, {"frequency_cm-1": 227, "symmetry": "B2g", "relative_intensity": null, "raman_active": true, "kinetic_energy": "S 95%", "motion": "stretches Y–S"}, {"frequency_cm-1": 231, "symmetry": "Au", "relative_intensity": null, "raman_active": false, "kinetic_energy": "S 86%", "motion": "stretches Y–S"}, {"frequency_cm-1": 233, "symmetry": "B2g", "relative_intensity": null, "raman_active": true, "kinetic_energy": "S 74%, Y 26%"}, {"frequency_cm-1": 235, "symmetry": "B1u (∥ c)", "relative_intensity": 13, "raman_active": false, "kinetic_energy": "S 83%, Y 17%", "motion": "stretches Y–S"}, {"frequency_cm-1": 236, "symmetry": "B3u (∥ a)", "relative_intensity": 25, "raman_active": false, "kinetic_energy": "S 76%, Y 24%", "motion": "stretches Y–S"}, {"frequency_cm-1": 238, "symmetry": "Au", "relative_intensity": null, "raman_active": false, "kinetic_energy": "S 84%, Y 16%", "motion": "stretches Y–S"}, {"frequency_cm-1": 239, "symmetry": "B2u (∥ b)", "relative_intensity": 87, "raman_active": false, "kinetic_energy": "S 79%, Y 21%", "motion": "stretches Y–S"}, {"frequency_cm-1": 246, "symmetry": "B1g", "relative_intensity": null, "raman_active": true, "kinetic_energy": "S 97%", "motion": "stretches Y–S"}, {"frequency_cm-1": 247, "symmetry": "B3g", "relative_intensity": null, "raman_active": true, "kinetic_energy": "S 93%", "motion": "stretches Y–S"}, {"frequency_cm-1": 248, "symmetry": "Ag", "relative_intensity": null, "raman_active": true, "kinetic_energy": "S 93%", "motion": "stretches Y–S"}, {"frequency_cm-1": 252, "symmetry": "B1u (∥ c)", "relative_intensity": 5, "raman_active": false, "kinetic_energy": "S 89%"}, {"frequency_cm-1": 253, "symmetry": "B2g", "relative_intensity": null, "raman_active": true, "kinetic_energy": "S 95%"}, {"frequency_cm-1": 255, "symmetry": "B3g", "relative_intensity": null, "raman_active": true, "kinetic_energy": "S 92%", "motion": "stretches Y–S"}, {"frequency_cm-1": 258, "symmetry": "B1g", "relative_intensity": null, "raman_active": true, "kinetic_energy": "S 90%", "motion": "stretches Y–S"}, {"frequency_cm-1": 269, "symmetry": "Ag", "relative_intensity": null, "raman_active": true, "kinetic_energy": "S 92%", "motion": "stretches Y–S"}, {"frequency_cm-1": 277, "symmetry": "B2g", "relative_intensity": null, "raman_active": true, "kinetic_energy": "S 92%", "motion": "stretches Y–S"}, {"frequency_cm-1": 282, "symmetry": "B3u (∥ a)", "relative_intensity": 0, "raman_active": false, "kinetic_energy": "S 94%", "motion": "stretches Y–S"}, {"frequency_cm-1": 287, "symmetry": "Ag", "relative_intensity": null, "raman_active": true, "kinetic_energy": "S 89%", "motion": "stretches Y–S"}, {"frequency_cm-1": 299, "symmetry": "B3u (∥ a)", "relative_intensity": 2, "raman_active": false, "kinetic_energy": "S 80%, Y 20%"}, {"frequency_cm-1": 305, "symmetry": "B1u (∥ c)", "relative_intensity": 10, "raman_active": false, "kinetic_energy": "S 79%, Y 21%", "motion": "stretches Y–S"}, {"frequency_cm-1": 314, "symmetry": "B2g", "relative_intensity": null, "raman_active": true, "kinetic_energy": "S 88%", "motion": "stretches Y–S"}, {"frequency_cm-1": 324, "symmetry": "B3u (∥ a)", "relative_intensity": 1, "raman_active": false, "kinetic_energy": "S 94%", "motion": "stretches Y–S"}, {"frequency_cm-1": 330, "symmetry": "Ag", "relative_intensity": null, "raman_active": true, "kinetic_energy": "S 97%", "motion": "stretches Y–S"}, {"frequency_cm-1": 337, "symmetry": "B2g", "relative_intensity": null, "raman_active": true, "kinetic_energy": "S 87%", "motion": "stretches Y–S"}, {"frequency_cm-1": 342, "symmetry": "B1u (∥ c)", "relative_intensity": 0, "raman_active": false, "kinetic_energy": "S 97%", "motion": "stretches Y–S"}]}, "ground_state": {"method": "r²SCAN", "program": "dft", "energy_above_hull_meV_per_atom": 17, "magnetic_order": "none"}, "notes_on_the_results": {"notes": ["The second strongest line, at 239 cm⁻¹, is 87% as strong as the strongest, so a small error could make them change places.", "The Born charges, as means over directions and each element's atoms, are 3.86 for Y and −2.57 for S. A line's dipole needn't follow from the mean Born charges, since their principal values run from −3.05 to −1.92 for S.", "The remaining notes are on the crystal's structure and ground state.", "The crystal lies 17 meV per atom above another structure of this formula, one built by analogy with a form of Tm₂S₃, in space group Ia-3.", "Another structure of this formula, a measured one (COD 4030479) in space group P2_1/m, lies 7 meV per atom below the crystal.", "At its size, the gap in r²SCAN is typically 20 to 40% too narrow, by our tests, and can be under half the real one."]}, "run_times": {"this_property": ["r²SCAN DFPT Γ-point phonons, permittivity and Born charges with their ground state (20 atoms, 72 k-points, further k-points of its own for the field's response): 2.7 min on 16 vCPUs (AMD EPYC)."]}}